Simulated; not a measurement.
{"title": "First ligand exchange, on amorphous InGaZnO₄ with 6.9 OH per nm²: HfCp(NMe₂)₃ binds at O–H and loses NMe₂ as HNMe₂", "sort": "first ligand exchange", "process": "Steps of this sort occur in a precursor's half-cycle of atomic layer deposition. These molecules and this surface are one of many combinations that were calculated for comparison, and need not be a working process.", "equation": "O–H* + HfCp(NMe₂)₃ → O–Hf(C₅H₅)(NMe₂)₂* + HNMe₂", "notation": "A star marks what is bound to the surface. Cp is cyclopentadienyl and NMe₂ is dimethylamido.", "surface": "amorphous InGaZnO₄ with 6.9 OH per nm²", "molecules": ["HfCp(NMe₂)₃, (cyclopentadienyl)tris(dimethylamido)hafnium", "HNMe₂, dimethylamine"], "series": [{"series": "on several surfaces: HfCp(NMe₂)₃ binds at X–H and loses NMe₂ as HNMe₂", "what_changes": "the surface", "here": "amorphous InGaZnO₄ with 6.9 OH per nm²"}, {"series": "on amorphous InGaZnO₄ with 6.9 OH per nm²: M(C₅H₅)(NMe₂)₃ binds at O–H and loses NMe₂ as HNMe₂", "what_changes": "the central atom M", "here": "Hf"}, {"series": "on amorphous InGaZnO₄ with 6.9 OH per nm²: a precursor of Hf binds at O–H and loses NMe₂ as HNMe₂", "what_changes": "the rest of the precursor", "here": "HfCp(NMe₂)₃"}, {"series": "on amorphous InGaZnO₄ with 6.9 OH per nm²: HfCp(NMe₂)₃ loses one NMe₂ after another, the first as it arrives from the gas", "what_changes": "the number of ligands already lost", "here": 0}], "method": {"slab": "The slab was cut from a glass that the learned potential PET-MAD-S 1.6 quenched from the melt, and that r²SCAN+rVV10 relaxed to zero stress. Its lower part is held, and carries three split water molecules. That potential placed the water, and annealed the slab, and r²SCAN+rVV10 then chose among several forms. This is one patch of 1.2 nm² of one glass, whose sites differ from each other and from other patches'. For this record DFT relaxed all but the 49 held atoms of the slab's 105 (Ga₁₂In₁₂Zn₁₂H₁₄O₅₅), in a periodic cell of 10.83 by 10.76 Å at 88° (1.16 nm²) that is 30 Å high. Any DFT that went into making the slab beforehand, as for its lattice constants, was done in our DFT code, another plane-wave PAW code.", "dft": "Plane-wave PAW DFT in VASP 6.6.1, with a cutoff of 500 eV, the Γ point alone, Gaussian smearing of 0.01 eV and a dipole correction. Each gas is one molecule in a box, at the same cutoff. The PAW datasets are VASP's C_GW_new, Ga_d, H_GW, Hf_sv_GW, In_d, N_GW_new, O_GW_new and Zn_GW, whose projectors are applied in real space on slabs. Structures were converged on r²SCAN+rVV10's own forces, to 0.03 eV/Å unless a doubt says otherwise, by our optimiser, in which a learned potential only chooses the next point. Each energy is then a single point from a fresh start, with its total moment held at a whole number. Where a closed shell on a slab had orbitals that polarise easily, or a narrow gap, a start with opposed moments was tried too, and a triplet if that won, if the gap was narrow or, in r²SCAN+rVV10, if one atom had filled and empty levels close together. A molecule with a small gap was tried at other total moments. Other methods began from r²SCAN+rVV10's moments, and on a slab kept an open shell's total. The lowest state is given, and that search can miss a lower one. The values in HSE06-D3(BJ), rev-vdW-DF2 and RPBE are such single points on r²SCAN+rVV10's structures, and not those methods' own minima or saddles. RPBE has no dispersion term, so can put a state that dispersion binds, as it does a large adsorbed molecule, far too high. Short launches in RPBE start each run, seed its spins, and print the charges of r²SCAN+rVV10's orbitals, which they then hold still. Their energies and forces, of which VASP can warn, aren't used.", "search": "Paths were searched with the potential PET-MAD (PET-MAD-S 1.6, learned from r²SCAN without spin), with D3(BJ) added. From 32 choices of reacting atoms it relaxed 212 poses with the bonds half made, tried to climb from 32 of them to saddles, and drove the bonds from 20 other starts, and found 39 paths, repeats included. The choices were of these sorts: at an OH bonded to one Ga, with that group's own hydrogen; at an OH bonded to two Zn, with that group's own hydrogen; at an OH bonded to one Ga and one In, with that group's own hydrogen; at an OH bonded to one Ga, with the proton of a neighbour, an OH bonded to one Ga; at an OH bonded to two Zn, with the proton of a neighbour, an OH bonded to one In and one Zn; at an OH bonded to one Ga, with the proton of a neighbour, an OH bonded to two Zn; at an OH bonded to one Ga and one In, with the proton of a neighbour, an OH bonded to one Ga and one In; at an OH bonded to one Ga and one In, with that group's own hydrogen, from a start that also touches an OH bonded to two Zn; and 3 more. A second learned potential made 192 further searches for saddles and relaxed 200 poses of the adsorbed gas. 6 of the lowest paths were then tried in DFT. The record gives one that runs downhill from the gas if there is one, and otherwise the lowest, preferring those without side reactions. Each saddle has a negative curvature in DFT, and was followed down on both sides. A lower path, or another reaction altogether, may exist. Any barrier between the gas and the path's start wasn't searched for in DFT.", "zero_point_terms": "They are harmonic, from the vibrations of 17 atoms at and around the reacting bonds, with all the others held. Each is for r²SCAN+rVV10's own states, and needn't suit a method whose value is between others. None is given for a value whose free molecule isn't wholly among those atoms. DFT's are from central differences of 0.03 Å, which soften the turning of an X–H, so that a free H₂'s or HF's reads up to about 200i cm⁻¹. "}, "known_errors": ["This sort of step missed our check against measurements. Against 4 measured apparent activation energies, of silanes with silica's OH and of water with Al–CH₃, with zero-point terms added, r²SCAN+rVV10 was off by 0.27 eV on average (31% of their mean size), and too low in 2. On the same structures the error was 0.26 eV (30%) in HSE06-D3(BJ), 0.28 eV (33%) in rev-vdW-DF2, 0.48 eV (56%) in RPBE. Of 5 differences over 0.3 eV between those cases, r²SCAN+rVV10 had the right sign in 3, and was off by 0.45 eV (55%) on average. One reference was measured in supercritical CO₂, and one is our slope through two measured rates. No barrier of a metal precursor, or on a nitride, was checked. As a rough test of energies, one molecule's ligand exchanges in r²SCAN+rVV10 released this share of a whole cycle's measured heat, which includes the film's condensation: 72% for Al₂O₃. These checks, and any counts of repeated searches, are from calculations in our DFT code, another code. On our DFT code's structures for 81 cases, VASP's barriers and energies differed from that code's by a mean 0.016 eV in r²SCAN+rVV10 (1.4% of their mean size), by 0.009 eV or less in HSE06-D3(BJ) and RPBE (under 1%), and by 0.031 eV in rev-vdW-DF2 (3%). In the 38 quickest of 64 cases that were repeated whole, r²SCAN+rVV10's values differed by a median 0.013 eV (1%). But three of those searches ended with another path or site, and had values up to fourfold, or 1.5 eV, apart.", "In 97 random steps of this kind, searched with one potential, a second search with twice the tries found a path more than 0.1 eV lower, or one with no barrier, in 16, where barriers averaged 0.9 eV. Three slower ones hadn't ended, and neither search can find a mechanism that wasn't among its routes.", "In our DFT code, a finer k-mesh moved barriers and reaction energies by under 0.01 eV on average (under 1%), and by 0.17 eV at most.", "Energies are electronic ones, extrapolated to no smearing, with no zero-point, thermal or entropy terms and no spin–orbit coupling. They hold for this slab and coverage, and the slab's size wasn't varied for this case."], "doubts": ["Some of these results are doubtful; see the notes after them."], "reacting_bonds": {"site_and_mechanism": "at an OH bonded to one Ga, with the proton of a neighbour, an OH bonded to two Zn", "bonds_to_form": ["H99–N127", "Hf106–O97"], "bonds_to_break": ["O61–H99"], "pairs_that_the_search_drew_together": ["H98–O61"], "bonds_free_to_break_or_stay": ["Hf106–N127", "O97–H98"]}, "outcome": "One saddle was found on the path.", "values": [{"quantity": "barrier", "definition": "The energy of the saddle less that of the adsorbed complex. The path itself starts 1.20 eV above the latter, and no barrier between those two was calculated.", "eV": {"r²SCAN+rVV10": 1.21, "HSE06-D3(BJ)": 1.24, "rev-vdW-DF2": 1.18, "RPBE": 1.15}, "agreement": "The slab's 3 methods with dispersion span 0.06 eV, or 5% of r²SCAN+rVV10's value.", "zero_point_term_to_add_eV": {"r²SCAN+rVV10": -0.04}}, {"quantity": "saddle's energy from the gas", "definition": "The energy of the saddle less that of the reactants apart. It's negative where the saddle lies below the gas's level.", "eV": {"r²SCAN+rVV10": -1.4, "HSE06-D3(BJ)": -1.25, "rev-vdW-DF2": -1.05, "RPBE": 1.46}, "agreement": "The slab's 3 methods with dispersion agree on the sign, and span 0.35 eV, or 25% of r²SCAN+rVV10's value. RPBE, without dispersion, has the opposite sign to r²SCAN+rVV10."}, {"quantity": "reverse barrier", "definition": "The energy of the saddle less that of the path's end.", "eV": {"r²SCAN+rVV10": 0.92, "HSE06-D3(BJ)": 0.99, "rev-vdW-DF2": 0.91, "RPBE": 1.17}, "agreement": "The slab's 3 methods with dispersion span 0.08 eV, or 9% of r²SCAN+rVV10's value.", "zero_point_term_to_add_eV": {"r²SCAN+rVV10": -0.13}}, {"quantity": "largest rise", "definition": "Each method's own largest rise from one state to a later one, between the reactants and the products, among the states that it calculated. In r²SCAN+rVV10 it's from the adsorbed complex to the saddle.", "eV": {"r²SCAN+rVV10": 1.21, "HSE06-D3(BJ)": 1.24, "rev-vdW-DF2": 1.18, "RPBE": 1.46}, "agreement": "The slab's 3 methods with dispersion span 0.06 eV, or 5% of r²SCAN+rVV10's value.", "zero_point_term_to_add_eV": {"r²SCAN+rVV10": -0.04}}, {"quantity": "adsorption energy", "definition": "The energy of the adsorbed complex less that of the reactants apart. It's negative where the gas binds, before it reacts. Places near the reacting sites were searched, and DFT also began from the lowest pose of a separate search over the whole face.", "eV": {"r²SCAN+rVV10": -2.61, "HSE06-D3(BJ)": -2.49, "rev-vdW-DF2": -2.23, "RPBE": 0.3}, "agreement": "The slab's 3 methods with dispersion agree on the sign, and span 0.38 eV, or 15% of r²SCAN+rVV10's value. RPBE, without dispersion, has the opposite sign to r²SCAN+rVV10."}, {"quantity": "reaction energy", "definition": "The energy of the products apart less that of the reactants apart. It's negative where the step releases energy. The surface after was relaxed from this path's end, and may not be in its lowest form.", "eV": {"r²SCAN+rVV10": -1.63, "HSE06-D3(BJ)": -1.72, "rev-vdW-DF2": -1.44, "RPBE": -0.51}, "agreement": "The slab's 3 methods with dispersion agree on the sign, and span 0.28 eV, or 17% of r²SCAN+rVV10's value. RPBE, without dispersion, has the same sign as r²SCAN+rVV10."}, {"quantity": "reaction energy to the lowest product found", "definition": "The same equation's energy, to the lowest product of a separate search over sites and conformers, which a learned potential proposed and DFT relaxed. No path to that product was calculated. This case's series take this value. Its route or site, before it relaxed: at an OH bonded to one Ga and one In, with that group's own hydrogen. In it O82 is bonded to Ga84, Hf106 and In63.", "eV": {"r²SCAN+rVV10": -2.56, "HSE06-D3(BJ)": -2.48, "rev-vdW-DF2": -2.25, "RPBE": -0.75}, "agreement": "The slab's 3 methods with dispersion agree on the sign, and span 0.31 eV, or 12% of r²SCAN+rVV10's value. RPBE, without dispersion, has the same sign as r²SCAN+rVV10."}, {"quantity": "reaction energy before anything leaves", "definition": "The energy of the path's end less that of the reactants apart.", "eV": {"r²SCAN+rVV10": -2.32, "HSE06-D3(BJ)": -2.23, "rev-vdW-DF2": -1.96, "RPBE": 0.29}, "agreement": "The slab's 3 methods with dispersion agree on the sign, and span 0.36 eV, or 16% of r²SCAN+rVV10's value. RPBE, without dispersion, has the opposite sign to r²SCAN+rVV10."}, {"quantity": "desorption energy of what leaves", "definition": "The energy of the products apart less that of the path's end. It includes the surface's relaxation afterwards, and no barrier to it was searched for.", "eV": {"r²SCAN+rVV10": 0.69, "HSE06-D3(BJ)": 0.52, "rev-vdW-DF2": 0.53, "RPBE": -0.79}, "agreement": "The slab's 3 methods with dispersion agree on the sign, and span 0.17 eV, or 25% of r²SCAN+rVV10's value. RPBE, without dispersion, has the opposite sign to r²SCAN+rVV10.", "zero_point_term_to_add_eV": {"r²SCAN+rVV10": -0.08}}], "rate_constants": {"about": "log₁₀ of rates in s⁻¹ over one saddle at one site, by harmonic transition-state theory. Each takes its method's energies, and r²SCAN+rVV10's quantum vibrations of the atoms that the zero-point terms cover, with those under 50 cm⁻¹ raised to that. The spread is that of the methods with dispersion. It isn't the whole error, since tunnelling, other paths, anharmonic motion and the other atoms' entropy are left out. None is given where a barrier is too low for the theory, or from a molecule that the method binds by under 3kT. They haven't been checked against measurements, and aren't rates of growth or etching.", "tables": [{"of": "From the adsorbed complex over the saddle. The molecule can desorb instead, so this doesn't rank gases by how readily they react.", "rates": [{"celsius": 100, "log10_per_second": {"r²SCAN+rVV10": -4.3, "HSE06-D3(BJ)": -4.6, "rev-vdW-DF2": -3.8, "RPBE": null}, "spread_in_decades": 0.8}, {"celsius": 200, "log10_per_second": {"r²SCAN+rVV10": -1.0, "HSE06-D3(BJ)": -1.3, "rev-vdW-DF2": -0.6, "RPBE": null}, "spread_in_decades": 0.7}, {"celsius": 300, "log10_per_second": {"r²SCAN+rVV10": 1.1, "HSE06-D3(BJ)": 0.8, "rev-vdW-DF2": 1.4, "RPBE": null}, "spread_in_decades": 0.6}, {"celsius": 400, "log10_per_second": {"r²SCAN+rVV10": 2.5, "HSE06-D3(BJ)": 2.3, "rev-vdW-DF2": 2.8, "RPBE": null}, "spread_in_decades": 0.5}]}, {"of": "Backwards from the path's end over the saddle. The molecule can desorb instead, so this doesn't rank gases by how readily they react.", "rates": [{"celsius": 100, "log10_per_second": {"r²SCAN+rVV10": 1.5, "HSE06-D3(BJ)": 0.6, "rev-vdW-DF2": 1.6, "RPBE": null}, "spread_in_decades": 1.0}, {"celsius": 200, "log10_per_second": {"r²SCAN+rVV10": 3.7, "HSE06-D3(BJ)": 3.0, "rev-vdW-DF2": 3.8, "RPBE": null}, "spread_in_decades": 0.8}, {"celsius": 300, "log10_per_second": {"r²SCAN+rVV10": 5.2, "HSE06-D3(BJ)": 4.6, "rev-vdW-DF2": 5.3, "RPBE": null}, "spread_in_decades": 0.7}, {"celsius": 400, "log10_per_second": {"r²SCAN+rVV10": 6.2, "HSE06-D3(BJ)": 5.7, "rev-vdW-DF2": 6.3, "RPBE": null}, "spread_in_decades": 0.6}]}]}, "notes": ["HSE06-D3(BJ)'s exact exchange is on VASP's coarser grid (PRECFOCK = Fast). "], "states": {"about": "All of these are r²SCAN+rVV10's, unless a key names another method. An atom's number is its place in the cell, and a bonded neighbour is any atom within about 1.3 times the sum of the covalent radii, which at a saddle can be a mere contact. Energies count from the surface before the step, with any arriving gas far away. An imaginary wavenumber is from DFT's curvature along a direction that the optimiser's model gave, so its size is roughly a lower limit. Stiff vibrations are the harmonic ones above 1300 cm⁻¹, of the atoms around the reacting bonds alone. A slab's gap and edges are those of the whole thin slab at its k-points, surface states and underside included, so they aren't the material's own. Where a molecule has no bound empty level, its LUMO is a state of its box. The dipole is the whole cell's, and is positive where its positive end is on top. Bader's charges are from VASP's smooth valence density, in basins that critic2 found, and in tests lay up to 0.23 e from those of our DFT code (about 6% of Si's, and 10% of H's). Bader's charges are left out where their basins were doubtful, and on a slab with covalent bonds between like atoms, where their signs can mislead. Hirshfeld's are on another scale, and are usually several times smaller. ", "in_order": [{"state": "the surface before the step", "is": "a minimum", "lengths_Å": {"O61–H99": 0.97, "H98–O61": 3.76, "O97–H98": 0.96}, "stiff_vibrations_per_cm": [3770, 3820], "bonded_neighbours_Å": {"O61": "H99 0.97, Zn60 1.98, Zn75 1.98", "O97": "H98 0.96, Ga83 1.82", "H98": "O97 0.96", "H99": "O61 0.97"}, "bader_charges_e": {"O61": -1.29, "O97": -1.31, "H98": 0.65, "H99": 0.65}, "hirshfeld_charges_e": {"O61": -0.29, "O97": -0.35, "H98": 0.14, "H99": 0.14}, "gap_eV": {"r²SCAN+rVV10": 1.87, "HSE06-D3(BJ)": 3.0}, "band_edges_from_the_vacuum_eV": {"r²SCAN+rVV10": {"highest_filled": -5.87, "lowest_empty": -4.0}, "HSE06-D3(BJ)": {"highest_filled": -6.69, "lowest_empty": -3.68}}, "dipole_e_Å": -0.35}, {"state": "the arriving gas", "is": "a molecule of HfC₁₁H₂₃N₃", "lengths_Å": {"Hf106–N127": 2.05}, "bonded_neighbours_Å": {"Hf106": "N136 2.04, N118 2.04, N127 2.05, C110 2.51, C109 2.53, C111 2.54, C107 2.55, C108 2.56", "N127": "C126 1.45, C128 1.45, Hf106 2.05"}, "hirshfeld_charges_e": {"N127": -0.27}, "homo_lumo_gap_eV": {"r²SCAN+rVV10": 3.76, "HSE06-D3(BJ)": 4.57}}, {"state": "the adsorbed complex", "is": "a minimum off the path, the lowest that was found with the gas whole, which may lie at another site", "energy_eV": -2.61, "lengths_Å": {"Hf106–N127": 2.06, "Hf106–O66": 2.13, "N118–Ga81": 1.99}, "bonded_neighbours_Å": {"O66": "H102 0.96, Ga81 2.01, Hf106 2.13", "Ga81": "O67 1.87, O79 1.90, O69 1.97, O66 2.01, N118 1.99", "Hf106": "N127 2.06, N136 2.15, N118 2.31, O66 2.13, C111 2.52, C110 2.53, C109 2.53, C107 2.54, C108 2.54", "N118": "C119 1.47, C117 1.48, Ga81 1.99, Hf106 2.31", "N127": "C128 1.45, C126 1.45, Hf106 2.06"}, "hirshfeld_charges_e": {"O66": -0.32, "Ga81": 0.47, "N118": -0.2, "N127": -0.25}, "gap_eV": {"r²SCAN+rVV10": 1.29, "HSE06-D3(BJ)": 2.15}, "dipole_e_Å": 0.01, "other_bonds_since_the_reactants": "O66–Hf106 and Ga81–N118 formed"}, {"state": "the path's start", "is": "a minimum", "energy_eV": -1.41, "lengths_Å": {"H99–N127": 1.64, "Hf106–O97": 2.16, "O61–H99": 1.03, "H98–O61": 1.96, "Hf106–N127": 2.26, "O97–H98": 0.98}}, {"state": "the saddle", "is": "a saddle", "energy_eV": -1.4, "lengths_Å": {"H99–N127": 1.44, "Hf106–O97": 2.15, "O61–H99": 1.11, "H98–O61": 1.86, "Hf106–N127": 2.32, "O97–H98": 0.99}, "angles_deg": {"O61–H99–N127": 169, "Hf106–N127–H99": 107, "N127–Hf106–O97": 75, "H98–O97–Hf106": 110}, "imaginary_wavenumber_per_cm": 252, "bonded_neighbours_Å": {"O61": "H99 1.11, Zn75 1.94, Zn60 1.95", "O97": "H98 0.99, Ga83 1.88, Hf106 2.15", "H98": "O97 0.99", "H99": "O61 1.11", "Hf106": "N136 2.07, N118 2.19, N127 2.32, O97 2.15, C110 2.50, C111 2.51, C109 2.53, C107 2.53, C108 2.55", "N127": "C126 1.46, C128 1.46, Hf106 2.32"}, "hirshfeld_charges_e": {"O61": -0.31, "O97": -0.3, "H98": 0.1, "H99": 0.06, "N127": -0.21}, "gap_eV": {"r²SCAN+rVV10": 0.72, "HSE06-D3(BJ)": 1.56}, "dipole_e_Å": -0.34}, {"state": "the path's end", "is": "a minimum", "energy_eV": -2.32, "lengths_Å": {"H99–N127": 1.02, "Hf106–O97": 1.95, "O61–H99": 2.57, "H98–O61": 0.97, "Hf106–N127": 2.85, "O97–H98": 2.12}, "bonded_neighbours_Å": {"O61": "H98 0.97, Zn75 1.98, Zn60 1.99", "O97": "Ga83 1.81, Hf106 1.95", "H98": "O61 0.97", "H99": "N127 1.02", "Hf106": "O97 1.95, N136 2.10, N118 2.12, C107 2.52, C108 2.54, C111 2.55, C109 2.57, C110 2.57", "N127": "H99 1.02, C128 1.47, C126 1.47"}, "hirshfeld_charges_e": {"O61": -0.29, "O97": -0.43, "H98": 0.11, "H99": 0.09, "N127": -0.13}, "gap_eV": {"r²SCAN+rVV10": 1.08, "HSE06-D3(BJ)": 1.93}, "dipole_e_Å": -0.26}, {"state": "the surface after the step", "is": "a minimum", "lengths_Å": {"Hf106–O97": 1.93, "H98–O61": 0.97, "O97–H98": 2.57}, "stiff_vibrations_per_cm": [3735], "bonded_neighbours_Å": {"O61": "H98 0.97, Zn60 1.98, Zn75 1.99", "O97": "Ga83 1.80, Hf106 1.93", "H98": "O61 0.97", "Hf106": "O97 1.93, N136 2.07, N118 2.08, C108 2.49, C107 2.50, C111 2.53, C109 2.53, C110 2.54"}, "hirshfeld_charges_e": {"O61": -0.29, "O97": -0.46, "H98": 0.12}, "gap_eV": {"r²SCAN+rVV10": 1.3, "HSE06-D3(BJ)": 2.2}, "band_edges_from_the_vacuum_eV": {"r²SCAN+rVV10": {"highest_filled": -4.98, "lowest_empty": -3.69}, "HSE06-D3(BJ)": {"highest_filled": -5.56, "lowest_empty": -3.36}}, "dipole_e_Å": -0.15}, {"state": "the leaving gas", "is": "a molecule of C₂H₇N", "lengths_Å": {"H99–N127": 1.01}, "bonded_neighbours_Å": {"H99": "N127 1.01", "N127": "H99 1.01, C128 1.45, C126 1.45"}, "bader_charges_e": {"H99": 0.39, "N127": -1.14}, "hirshfeld_charges_e": {"H99": 0.1, "N127": -0.17}, "homo_lumo_gap_eV": {"r²SCAN+rVV10": 5.13, "HSE06-D3(BJ)": 5.61}}]}, "structures": {"about": "Positions in Å of the reacting groups and the atoms that hold them, with the vacuum along +z. The slab is periodic in its plane, so two bonded atoms may be printed a cell apart. The minima and saddles are r²SCAN+rVV10's.", "the path's start": "Zn60 4.09 8.61 14.15; O61 3.03 8.82 15.78; Zn75 1.87 10.30 15.26; Ga83 6.98 9.27 15.60; O97 5.61 9.72 16.81; H98 4.73 9.57 16.39; H99 3.33 8.51 16.72; Hf106 5.47 9.31 18.93; C107 4.97 11.31 20.40; C108 4.00 11.35 19.38; C109 3.17 10.21 19.52; C110 3.64 9.47 20.63; C111 4.76 10.15 21.18; H112 5.74 12.05 20.56; H113 3.91 12.09 18.59; H114 2.36 9.96 18.86; H115 3.23 8.54 21.00; H116 5.34 9.84 22.03; C117 7.22 11.85 18.03; N118 7.27 10.58 18.75; C119 7.99 10.82 20.00; H120 6.72 12.64 18.62; H121 8.23 12.25 17.83; H122 6.70 11.77 17.08; H123 7.78 10.06 20.75; H124 9.09 10.84 19.86; H125 7.73 11.80 20.44; C126 4.69 6.75 17.23; N127 4.05 7.80 18.01; C128 2.84 7.21 18.57; H129 5.61 7.08 16.76; H130 4.94 5.87 17.85; H131 4.02 6.39 16.42; H132 3.05 6.38 19.27; H133 2.22 7.93 19.10; H134 2.21 6.78 17.77; C135 5.92 6.82 20.60; N136 6.61 7.79 19.75; C137 8.04 7.71 20.00; H138 6.06 7.05 21.67; H139 4.85 6.81 20.39; H140 6.30 5.80 20.44; H141 8.59 8.36 19.32; H142 8.41 6.68 19.85; H143 8.30 7.99 21.03", "the saddle": "Zn60 4.08 8.60 14.16; O61 3.07 8.85 15.82; Zn75 1.89 10.29 15.27; Ga83 6.96 9.27 15.60; O97 5.57 9.70 16.80; H98 4.69 9.57 16.37; H99 3.39 8.46 16.81; Hf106 5.44 9.33 18.91; C107 4.93 11.31 20.41; C108 3.97 11.36 19.37; C109 3.15 10.22 19.49; C110 3.60 9.46 20.60; C111 4.71 10.14 21.17; H112 5.70 12.04 20.58; H113 3.90 12.11 18.59; H114 2.34 9.99 18.82; H115 3.17 8.54 20.96; H116 5.27 9.82 22.03; C117 7.19 11.86 18.03; N118 7.23 10.58 18.75; C119 7.96 10.82 20.00; H120 6.69 12.65 18.62; H121 8.20 12.24 17.81; H122 6.65 11.77 17.08; H123 7.74 10.05 20.75; H124 9.05 10.83 19.85; H125 7.69 11.79 20.44; C126 4.64 6.72 17.22; N127 3.98 7.80 17.95; C128 2.78 7.21 18.54; H129 5.57 7.06 16.74; H130 4.90 5.88 17.88; H131 3.99 6.33 16.41; H132 3.02 6.44 19.29; H133 2.14 7.96 19.02; H134 2.17 6.72 17.77; C135 5.86 6.83 20.58; N136 6.56 7.79 19.73; C137 7.99 7.69 19.97; H138 6.03 7.03 21.65; H139 4.79 6.84 20.40; H140 6.21 5.80 20.40; H141 8.54 8.34 19.28; H142 8.34 6.66 19.81; H143 8.26 7.97 21.00", "the path's end": "Zn60 4.10 8.65 14.14; O61 3.04 8.82 15.81; Zn75 1.87 10.30 15.21; Ga83 6.95 9.21 15.64; O97 5.74 9.37 16.98; H98 3.71 9.13 16.45; H99 3.59 7.52 17.95; Hf106 5.86 9.24 18.92; C107 4.88 11.07 20.36; C108 4.03 10.98 19.23; C109 3.36 9.73 19.29; C110 3.80 9.06 20.46; C111 4.73 9.88 21.12; H112 5.52 11.90 20.60; H113 3.92 11.71 18.44; H114 2.62 9.40 18.58; H115 3.44 8.10 20.80; H116 5.26 9.64 22.04; C117 7.27 11.89 18.14; N118 7.43 10.67 18.91; C119 8.12 10.99 20.15; H120 6.69 12.66 18.69; H121 8.24 12.36 17.91; H122 6.75 11.71 17.19; H123 8.09 10.15 20.85; H124 9.17 11.25 19.97; H125 7.66 11.86 20.66; C126 4.71 6.36 16.75; N127 4.41 6.93 18.08; C128 4.05 5.83 18.98; H129 5.13 7.12 16.09; H130 5.47 5.58 16.88; H131 3.81 5.95 16.28; H132 4.92 5.19 19.13; H133 3.73 6.22 19.95; H134 3.22 5.23 18.57; C135 6.63 6.98 20.95; N136 7.10 7.84 19.87; C137 8.56 7.80 19.86; H138 7.05 7.30 21.92; H139 5.54 7.01 21.03; H140 6.93 5.94 20.79; H141 8.97 8.44 19.07; H142 8.93 6.78 19.70; H143 8.98 8.15 20.82"}, "notes_on_the_results": {"doubts": ["The path's start lies 1.20 eV above the adsorbed complex. No path up to it was converged, so a higher saddle may lie there. Or a much easier way may start from that complex.", "One of the potential's lowest adsorbed complexes reacted as DFT relaxed it, by this step or another, so there may be a way with no barrier, or a deeper well before the saddle."]}, "run_times": ["search for the step's paths with the learned potential PET-MAD and D3(BJ) (143 atoms): 11,028 s on 16 vCPUs (AMD EPYC).", "first guesses at the step's saddles with the learned potential PET-MAD and D3(BJ) (143 atoms): 998 s on 16 vCPUs (AMD EPYC).", "searches for saddles and their ends with a learned potential, and not DFT, 3 runs (143 atoms): 34 to 405 s each on one shared H100.", "turning groups about their bonds, with no energies: 3 s on 4 vCPUs (AMD EPYC).", "relaxations with a learned potential, and not DFT, 2 runs (133 to 143 atoms): 39 to 48 s each on one shared H100.", "checks of the proposed structures with the learned potential PET-MAD and D3(BJ), 2 runs (143 atoms): 79 to 367 s each on 8 vCPUs (Intel Xeon).", "r²SCAN+rVV10 relaxation in VASP, with the learned potential PET-MAD choosing the steps, 12 runs (105 to 143 atoms): 792 to 10,549 s each on 32 vCPUs (AMD EPYC, Intel Xeon).", "r²SCAN+rVV10 single point in VASP, after a rough start in RPBE, 14 runs (105 to 143 atoms): 679 to 4,035 s each on 32 vCPUs (AMD EPYC, Intel Xeon).", "r²SCAN+rVV10 relaxation of a molecule in VASP, with the learned potential PET-MAD choosing the steps, 3 runs (10 to 38 atoms): 145 to 2,849 s each on 8 vCPUs (AMD EPYC, Intel Xeon).", "r²SCAN+rVV10 single point of a molecule in VASP, after a rough start in RPBE, 3 runs (10 to 38 atoms): 141 to 1,393 s each on 8 vCPUs (AMD EPYC, Intel Xeon).", "r²SCAN+rVV10 search for saddles and their ends in VASP, with the learned potential PET-MAD choosing the steps (143 atoms): 70,067 s on 32 vCPUs (AMD EPYC).", "search for the lowest product with the learned potential PET-MAD and D3(BJ) (143 atoms): 645 s on 16 vCPUs (AMD EPYC).", "relaxations with the learned potential PET-MAD and D3(BJ) (133 atoms): 120 s on 16 vCPUs (Intel Xeon).", "rev-vdW-DF2 single point in VASP, after a rough start in RPBE, 6 runs (105 to 143 atoms): 769 to 8,918 s each on 16 vCPUs (AMD EPYC, Intel Xeon).", "RPBE single point in VASP, after a rough start in RPBE, 6 runs (105 to 143 atoms): 434 to 1,340 s each on 16 vCPUs (AMD EPYC).", "HSE06-D3(BJ) single point in VASP, after a rough start in RPBE, 6 runs (105 to 143 atoms): 1,049 to 3,672 s each on 32 vCPUs (AMD EPYC, Intel Xeon).", "rev-vdW-DF2 single point of a molecule in VASP, after a rough start in RPBE, 2 runs (10 to 38 atoms): 66 to 1,259 s each on 8 vCPUs (AMD EPYC).", "RPBE single point of a molecule in VASP, after a rough start in RPBE, 2 runs (10 to 38 atoms): 33 to 496 s each on 8 vCPUs (AMD EPYC).", "HSE06-D3(BJ) single point of a molecule in VASP, after a rough start in RPBE, 2 runs (10 to 38 atoms): 47 to 161 s each on 8 vCPUs (AMD EPYC, Intel Xeon).", "r²SCAN+rVV10 force constants by finite differences in VASP, 5 runs (105 to 143 atoms): 6,806 to 29,462 s each on 32 vCPUs (AMD EPYC, Intel Xeon).", "r²SCAN+rVV10 force constants by finite differences in VASP, 2 runs (10 to 38 atoms): 1,930 to 5,612 s each on 8 vCPUs (AMD EPYC)."]}